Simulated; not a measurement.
{"material": "amorphous SiO₂/largely crystalline HfO₂ with an oxide layer of 75% Sm and 25% P", "family": "dipole layers between amorphous silica and largely crystalline hafnia", "design": {"dopant": "Sm", "codopant": "P", "share": 25}, "added_cations_1e14_per_cm2": {"P": 1.81, "Sm": 5.44}, "method": "Learned potentials made this structure. NEP89 quenched the two films, and PET-MAD relaxed them, and then, with every mass set to 25 u, melted the middle of the stack at 5000 K, held it at 3200 K for 4.5 ps, cooled it to 1400 K in 9 ps and then to 100 K, and relaxed it. r²SCAN in our DFT code at 500 eV (PAW, Γ point, dipole correction) then relaxed it for up to 12 steps, towards 0.12 eV/Å. Atoms tagged 0 stayed where the potentials put them, and those tagged 2 moved as one body. The undoped stacks' and crystalline oxides' values were calculated beforehand in our DFT code, with the same PAW files. A threshold shift is the vacuum step of a blank, which is the same stack with a layer of HfO₂, less this stack's. The learned potential is poor for open 4f shells, so it melted Y in place of Sm, and only the DFT relaxation tells the two apart. There Sm is trivalent, with its 4f electrons held in the core, so their levels are left out of the gap. In trials with P alone, no chain of bonds joined the silica to the hafnia in 3 of 16 cells. The shift of such a cell is that of two separate faces with the oxide between them, and not of a bonded gate stack.", "check_against_measurements": "This method missed its check: for six elements, differences between mean shifts were 0.32 V off, where 0.25 was allowed and predicting no change gives 0.44. That supports a large change's direction, and not its size. The other quantities are unchecked. No measured shift was compared for P. No measured shift was compared for Sm.", "limits": "There is no silicon channel, gate metal or fixed charge, and the layer was put at the interface by hand. The potentials have no explicit long-range electrostatics. PET-MAD's energies favour large dipoles more than r²SCAN's do, so it probably exaggerates differences between layers. The slab's free faces can set its gap. The melt's height is fixed by an assumed volume for each oxide, which the added thickness mostly repeats.", "note": "This is one small glass. Its step scatters from glass to glass by 0.6 to 1.2 V, depending on the layer, so only the mean of many is a prediction. A state's shares are as our DFT code divides it among the atoms, and another division would give other shares.", "caution": "Some of these results are doubtful; see the notes after them.", "zero_of_the_shifts": "The blank only adds HfO₂ to HfO₂, which should shift nothing, yet its vacuum step lies 0.26 ± 0.05 V from that of the stack with no layer, for an unknown cause. So the zero of these shifts is unsure by about that much, and those from the blank were mostly more negative than the measured ones.", "threshold_shift_of_all_cells_V": {"mean": -0.531, "standard_error": 0.08, "cells": 126, "mean_from_the_stack_with_no_layer": -0.278}, "r2SCAN": {"vacuum_step_hafnia_less_silica_eV": -1.094, "slab_gap_eV": 4.314, "highest_filled_state_shares": {"Si": 0.02, "O": 0.96, "Hf": 0.01, "Sm": 0.01, "P": 0.0}, "lowest_empty_state_shares": {"Si": 0.0, "O": 0.41, "Hf": 0.59, "Sm": 0.0, "P": 0.0}, "threshold_shift_V": -0.689, "largest_force_left_eV_per_angstrom": 0.102, "dopants": {"P": {"effective_coordination_number": 3.96, "oxygen_bond_angstrom": 1.543, "share_of_its_oxygens_on_Si": 0.0, "share_of_its_oxygens_on_Hf": 0.5}, "Sm": {"effective_coordination_number": 5.47, "oxygen_bond_angstrom": 2.361, "share_of_its_oxygens_on_Si": 0.39, "share_of_its_oxygens_on_Hf": 0.61}}, "Si_O_Si_bridges": 41, "oxygens_on_one_Si": 14, "O_O_bonds": 0}, "structure_from_the_learned_potentials": {"cell_angstrom": [10.5, 10.5, 30.0], "elements": "Si Si Si O O Si O Si O O O O O Si O Si O Si O O O Si O O Si O O O O O Si Si Si O Si Si O Si O O O O Si O Si O O O O O Si Si O O O Si Si O O O Si O O Si O O O O O O O O O O Hf O Hf Hf Hf O O Hf O O O O O O Hf Hf O Hf Hf O O Hf Hf O O Hf Hf Hf O O O Hf O Hf O Hf Hf O O O O O Hf O O Hf O O O O O O O O O O Hf O O O O O Hf O O Hf O O O Hf O O O Sm O O O O Sm P P Sm O O Sm Sm O Sm O O O O", "tags": "0111111110000101010111011111001000110011111001111100000000010000100101112111222211211221122121221212212121112212111211221111212112112221212222211111111111111111111111", "positions_angstrom": [[6.223, 4.49, 6.739], [5.638, 4.364, 9.731], [8.121, 2.885, 10.774], [4.736, 2.089, 13.199], [7.547, 7.459, 10.893], [9.614, 3.623, 13.348], [8.496, 4.42, 14.251], [0.166, 8.531, 17.06], [10.271, 4.874, 12.489], [4.187, 0.811, 6.089], [7.568, 8.087, 6.191], [6.368, 3.982, 8.267], [7.666, 4.291, 5.992], [3.74, 8.836, 11.946], [9.73, 7.758, 7.672], [4.42, 9.752, 19.985], [4.166, 2.169, 8.283], [0.91, 8.458, 10.62], [9.373, 4.705, 7.926], [4.147, 6.79, 15.946], [0.955, 6.775, 13.705], [3.937, 1.464, 11.93], [4.89, 8.663, 6.544], [2.278, 10.441, 14.737], [8.354, 8.68, 11.642], [5.645, 5.928, 10.059], [7.381, 9.97, 11.172], [9.95, 8.96, 11.199], [3.679, 10.112, 8.382], [10.27, 10.38, 7.399], [7.45, 0.078, 9.623], [9.988, 9.17, 8.413], [6.169, 7.696, 7.0], [6.127, 0.39, 8.564], [6.102, 7.457, 10.158], [2.587, 3.929, 10.777], [9.416, 6.224, 5.642], [9.2, 7.764, 6.137], [8.05, 1.555, 9.882], [3.88, 10.421, 12.552], [8.398, 8.237, 13.171], [0.874, 6.861, 10.981], [1.05, 5.907, 12.32], [8.571, 9.499, 9.09], [10.389, 3.931, 8.938], [2.306, 9.019, 11.191], [6.642, 3.608, 10.808], [9.361, 3.676, 10.15], [1.314, 4.259, 9.778], [0.764, 10.101, 17.056], [9.216, 4.729, 6.296], [3.746, 9.859, 6.762], [6.428, 7.874, 8.623], [5.076, 3.48, 6.134], [2.205, 9.547, 6.222], [0.645, 10.102, 6.066], [0.906, 2.618, 6.397], [0.977, 9.071, 9.033], [0.717, 1.18, 5.594], [4.063, 4.049, 10.066], [3.995, 2.358, 6.663], [5.842, 6.102, 6.701], [2.51, 2.918, 6.271], [4.596, 0.791, 9.045], [4.755, 1.131, 10.584], [0.59, 2.769, 8.017], [10.373, 3.712, 5.72], [2.377, 4.99, 12.008], [10.183, 8.895, 5.371], [4.926, 8.375, 10.877], [3.282, 3.613, 18.59], [2.674, 2.402, 11.464], [9.764, 4.718, 22.807], [5.42, 5.029, 14.449], [7.971, 4.926, 19.179], [8.035, 8.63, 20.36], [1.016, 0.583, 23.1], [6.264, 8.491, 24.197], [2.76, 3.245, 24.199], [6.264, 9.965, 22.808], [6.223, 3.787, 18.88], [9.761, 2.22, 20.509], [6.264, 1.993, 22.614], [0.966, 8.686, 20.617], [5.662, 9.179, 19.039], [4.512, 1.948, 24.572], [1.014, 1.953, 24.572], [4.524, 3.368, 20.747], [6.304, 2.324, 20.458], [9.764, 3.247, 24.199], [2.766, 9.968, 22.813], [4.592, 5.005, 19.335], [6.261, 3.243, 24.199], [1.056, 6.182, 20.902], [1.014, 7.201, 24.573], [9.767, 8.496, 24.201], [5.771, 8.338, 17.03], [2.764, 1.995, 22.614], [2.998, 6.28, 19.006], [4.514, 0.581, 23.099], [4.512, 5.83, 23.092], [9.792, 7.465, 20.402], [6.267, 7.241, 22.61], [4.601, 6.105, 21.01], [8.01, 1.948, 24.57], [1.075, 10.254, 19.212], [6.541, 6.632, 16.044], [2.704, 2.337, 20.377], [8.015, 7.198, 24.566], [1.013, 5.834, 23.096], [6.343, 7.565, 20.569], [1.01, 4.395, 24.626], [8.011, 3.496, 20.681], [1.044, 0.924, 21.002], [5.034, 4.672, 16.879], [4.513, 4.389, 24.62], [4.11, 0.655, 14.865], [3.308, 1.905, 16.202], [9.77, 1.997, 22.615], [2.765, 8.494, 24.199], [4.542, 8.594, 21.127], [1.433, 7.532, 16.958], [9.995, 8.658, 18.581], [7.888, 0.949, 20.874], [8.012, 4.391, 24.621], [7.942, 6.145, 20.925], [9.766, 9.968, 22.812], [8.398, 4.516, 16.99], [1.013, 3.421, 20.31], [6.263, 4.715, 22.807], [2.669, 7.509, 20.57], [9.7, 6.022, 18.998], [4.516, 7.196, 24.566], [2.763, 7.245, 22.612], [9.775, 7.247, 22.613], [4.502, 0.684, 20.778], [8.013, 5.83, 23.094], [6.241, 6.432, 18.877], [2.761, 4.717, 22.81], [8.014, 0.58, 23.099], [4.516, 9.638, 24.624], [8.013, 9.64, 24.625], [1.016, 9.643, 24.629], [4.91, 2.58, 17.358], [0.443, 3.83, 16.863], [8.469, 2.752, 12.382], [7.364, 9.256, 16.993], [7.931, 10.252, 18.809], [5.832, 2.039, 15.672], [0.141, 2.632, 14.045], [9.686, 8.163, 15.862], [9.837, 0.819, 19.106], [2.489, 8.073, 15.016], [9.463, 3.419, 17.142], [5.274, 5.751, 15.779], [9.134, 6.756, 14.456], [9.408, 3.352, 18.732], [4.669, 9.532, 15.872], [1.205, 5.005, 18.731], [6.554, 3.247, 14.027], [5.979, 1.357, 18.623], [0.994, 1.519, 15.804], [3.038, 9.244, 19.298], [2.418, 1.188, 18.824], [9.25, 2.065, 16.508], [3.675, 7.928, 13.227]]}, "structure_after_r2SCAN": {"cell_angstrom": [10.5, 10.5, 30.0], "elements": "Si Si Si O O Si O Si O O O O O Si O Si O Si O O O Si O O Si O O O O O Si Si Si O Si Si O Si O O O O Si O Si O O O O O Si Si O O O Si Si O O O Si O O Si O O O O O O O O O O Hf O Hf Hf Hf O O Hf O O O O O O Hf Hf O Hf Hf O O Hf Hf O O Hf Hf Hf O O O Hf O Hf O Hf Hf O O O O O Hf O O Hf O O O O O O O O O O Hf O O O O O Hf O O Hf O O O Hf O O O Sm O O O O Sm P P Sm O O Sm Sm O Sm O O O O", "tags": "0111111110000101010111011111001000110011111001111100000000010000100101112111222211211221122121221212212121112212111211221111212112112221212222211111111111111111111111", "positions_angstrom": [[6.223, 4.49, 6.739], [5.626, 4.374, 9.72], [8.104, 2.881, 10.726], [4.619, 2.233, 13.082], [7.551, 7.498, 10.906], [9.61, 3.778, 13.187], [8.516, 4.615, 14.068], [0.243, 8.871, 16.977], [10.285, 4.922, 12.246], [4.187, 0.811, 6.089], [7.568, 8.087, 6.191], [6.368, 3.982, 8.267], [7.666, 4.291, 5.992], [3.746, 8.899, 11.902], [9.73, 7.758, 7.672], [4.496, 10.284, 19.754], [4.166, 2.169, 8.283], [0.918, 8.512, 10.621], [9.373, 4.705, 7.926], [4.14, 7.01, 15.774], [0.938, 6.797, 13.633], [3.87, 1.505, 11.853], [4.89, 8.663, 6.544], [2.293, 10.746, 14.563], [8.334, 8.742, 11.645], [5.685, 5.927, 10.088], [7.355, 10.01, 11.144], [9.946, 8.97, 11.219], [3.679, 10.112, 8.382], [10.27, 10.38, 7.399], [7.444, 0.084, 9.599], [9.988, 9.17, 8.413], [6.169, 7.696, 7.0], [6.127, 0.39, 8.564], [6.111, 7.469, 10.162], [2.563, 3.961, 10.73], [9.416, 6.224, 5.642], [9.2, 7.764, 6.137], [8.053, 1.558, 9.837], [3.933, 10.474, 12.491], [8.291, 8.414, 13.194], [0.959, 6.919, 10.924], [1.057, 5.95, 12.254], [8.571, 9.499, 9.09], [10.389, 3.931, 8.938], [2.291, 9.137, 11.191], [6.612, 3.588, 10.8], [9.348, 3.657, 10.115], [1.303, 4.318, 9.734], [1.01, 10.346, 16.935], [9.216, 4.729, 6.296], [3.746, 9.859, 6.762], [6.428, 7.874, 8.623], [5.076, 3.48, 6.134], [2.205, 9.547, 6.222], [0.645, 10.102, 6.066], [0.906, 2.618, 6.397], [0.977, 9.071, 9.033], [0.717, 1.18, 5.594], [4.047, 4.085, 10.028], [3.995, 2.358, 6.663], [5.842, 6.102, 6.701], [2.51, 2.918, 6.271], [4.596, 0.791, 9.045], [4.769, 1.182, 10.561], [0.59, 2.769, 8.017], [10.373, 3.712, 5.72], [2.388, 5.008, 11.97], [10.183, 8.895, 5.371], [4.918, 8.4, 10.836], [3.385, 4.134, 18.322], [2.601, 2.4, 11.336], [9.83, 5.267, 22.557], [5.394, 5.454, 14.007], [8.042, 5.458, 18.965], [8.075, 9.178, 20.18], [1.081, 1.132, 22.85], [6.33, 9.04, 23.947], [2.826, 3.794, 23.949], [6.33, 10.514, 22.558], [6.319, 4.327, 18.664], [9.852, 2.762, 20.243], [6.329, 2.542, 22.364], [1.012, 9.211, 20.355], [5.724, 9.682, 18.81], [4.578, 2.497, 24.322], [1.08, 2.502, 24.322], [4.592, 3.893, 20.527], [6.402, 2.855, 20.223], [9.83, 3.796, 23.949], [2.831, 10.517, 22.563], [4.682, 5.488, 19.138], [6.327, 3.792, 23.949], [1.137, 6.732, 20.643], [1.08, 7.75, 24.323], [9.833, 9.045, 23.951], [5.811, 8.565, 16.89], [2.83, 2.544, 22.364], [3.19, 6.828, 18.782], [4.58, 1.13, 22.849], [4.577, 6.378, 22.842], [9.823, 8.009, 20.182], [6.333, 7.79, 22.36], [4.708, 6.634, 20.778], [8.076, 2.497, 24.32], [1.173, 10.775, 19.008], [6.555, 6.965, 15.649], [2.76, 2.884, 20.141], [8.081, 7.747, 24.316], [1.079, 6.383, 22.846], [6.387, 8.113, 20.329], [1.076, 4.944, 24.376], [8.113, 4.041, 20.46], [1.112, 1.465, 20.765], [5.254, 4.895, 16.407], [4.578, 4.938, 24.37], [4.138, 0.876, 14.773], [3.336, 2.226, 16.036], [9.836, 2.546, 22.365], [2.83, 9.042, 23.949], [4.611, 9.14, 20.913], [1.339, 7.685, 17.117], [9.902, 9.172, 18.357], [7.977, 1.497, 20.607], [8.078, 4.94, 24.371], [7.956, 6.675, 20.674], [9.832, 10.517, 22.562], [8.546, 5.156, 16.701], [1.074, 3.946, 20.042], [6.329, 5.264, 22.557], [2.742, 8.038, 20.326], [9.716, 6.58, 18.788], [4.581, 7.745, 24.316], [2.828, 7.794, 22.362], [9.84, 7.796, 22.363], [4.574, 1.215, 20.543], [8.078, 6.379, 22.844], [6.262, 6.988, 18.565], [2.827, 5.266, 22.56], [8.079, 1.128, 22.849], [4.582, 10.187, 24.374], [8.078, 10.189, 24.375], [1.082, 10.192, 24.379], [4.91, 2.978, 17.107], [0.469, 4.257, 16.549], [8.46, 2.818, 12.327], [7.453, 9.392, 16.754], [7.996, 10.76, 18.468], [5.826, 2.235, 15.48], [0.161, 2.814, 13.866], [10.095, 8.585, 15.549], [9.975, 1.385, 18.795], [2.277, 8.301, 14.867], [9.489, 3.938, 16.876], [5.286, 6.07, 15.389], [8.872, 6.962, 14.668], [9.434, 3.902, 18.46], [4.671, 9.781, 15.807], [1.298, 5.629, 18.353], [6.49, 3.5, 13.766], [6.044, 1.868, 18.41], [1.037, 1.85, 15.664], [3.112, 9.77, 19.084], [2.508, 1.707, 18.598], [9.126, 2.588, 16.318], [3.653, 7.996, 13.18]]}, "notes_on_the_results": {"known_limit": "Where our DFT code holds a lanthanide's 4f shell in the core, it uses pslibrary's PAW files with an added f projector. That projector was set by agreement with VASP, so a repeat in VASP isn't wholly independent. "}, "run_times": ["melt and quench of 2 cells with the learned potential PET-MAD, 64 runs (166 atoms): 2,978 to 6,451 s each on 4 vCPUs (AMD EPYC, Intel Xeon).", "r²SCAN relaxation in our DFT code, 128 runs (166 atoms): 169 to 1,270 s each on 16 vCPUs (AMD EPYC, Intel Xeon).", "HSE06 single point in our DFT code, 3 runs (166 atoms): 434 to 578 s each on 16 vCPUs (AMD EPYC)."]}